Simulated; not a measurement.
{"formula": "PbTe", "space_group": "Fm-3m", "property": "point defect", "of": {"defect": "Li on Pb's site"}, "method": {"name": "r²SCAN+rVV10 supercell at one k-point, searched from several starting structures in PBEsol, corrected for its size, and set against HSE06's band edges", "program": "VASP 6.6.1, with our DFT code for the band edges and the permittivity, and pydefect 0.10.1 for the correction", "known_error": "Twenty-four acceptors' levels were 0.26 eV from measured ones on average, and mostly too deep; formation energies were 0.5 eV off for Schottky and Frenkel pairs, nearly all in halides, and a like calculation of neutral oxygen vacancies was 0.8 eV off."}, "notes": ["Charges from +1 to −1 were calculated, in a supercell of 54 atoms whose images lie 13.8 Å apart. There, at one mean-value k-point, away from Γ, VASP relaxed ten defect structures with PBEsol, and then, with r²SCAN+rVV10, the best at each charge that the defect held. A relaxation stops, often at its first step in the second functional, once it is predicted to gain under 4 meV more in the first or 8 meV in the second, and that gain is counted. One that runs out of steps may have up to 50 meV left. The size correction (after Kumagai and Oba) uses a static permittivity of over 200.", "Only the nearest neighbours are listed, so longer bonds may be left out.", "The remaining notes are on the crystal's structure and ground state.", "The ground state's two gaps alone don't show whether spin–orbit coupling has inverted the bands.", "Without spin–orbit coupling, the gap in r²SCAN+rVV10 of a compound of Pb, Bi or Po can be far wider than the real one, as it is in PbTe and Bi₂Te₃.", "With spin–orbit coupling a gap in r²SCAN+rVV10 is usually too narrow, unless the bands are inverted, so it needn't be nearer the real one than the gap without."], "caution": "The crystal's structure or ground state is in some doubt; see the notes after the results.", "structure": {"cell": {"a": 6.491}, "sites": [["Pb", "4a", 0, 0, 0], ["Te", "4b", 0.5, 0.5, 0.5]], "relaxed_in": "r²SCAN+rVV10", "starting_structure": "a calculated one from the Materials Project"}, "values": {"host_band_gap_eV": 1.15, "stable_charges": [0, -1], "transition_levels": [{"charges": "0/-1", "above_valence_band_eV": 0.0, "below_conduction_band_eV": 1.15, "kind": "shallow acceptor"}], "formation_energy_with_fermi_level_at_valence_band_top_eV": {"+1": 1.06, "0": 0.49, "-1": 0.49}, "formation_energy_with_fermi_level_in_mid_gap_eV": -0.08, "growth_for_these_energies": {"favours_the_defect": "most", "chemical_potentials_from_elements_at_0_K_eV": {"Li": -1.77, "Pb": -0.98}, "in_equilibrium_with": ["elemental Te", "solid Li₂Te from the Materials Project"]}}, "ground_state": {"method": "r²SCAN+rVV10", "program": "our DFT code", "energy_above_hull_meV_per_atom": 0, "magnetic_order": "none"}, "notes_on_the_results": {"notes": ["Aligned by the mean electrostatic potential, HSE06's valence-band top lies 0.13 eV below r²SCAN+rVV10's, and its conduction-band bottom 0.01 eV above r²SCAN+rVV10's, whose gap is 1.02 eV with the supercell's settings. These values leave out spin–orbit coupling, which narrows the ground state's gap by 0.93 eV. Unless it is said below, a deep level stays put while those edges move, so its depth changes by that edge's shift.", "The level (0/−1) is shallow: no deeper state of its hole was found by a search that began in PBEsol, and a hydrogen-like model with a calculated band mass of 0.15 free-electron masses binds it by under 0.01 eV. No positive state was found to be stable in the gap (though the crossing (+1/−1) lies only 0.28 eV inside the valence band).", "At a charge of −1, it has 6 Te at 3.13 to 3.28 Å, where Pb had 6 Te at 3.25 Å.", "At a charge of +1 it or the atoms near it can rearrange, but the best such structure that was found misses being stable by 0.57 eV where it comes nearest: it has 6 Te at 2.82 to 3.35 Å, where Pb had 6 Te at 3.25 Å, and lies 0.6 Å off the site, and 2 Te atoms have moved 0.8 to 1.0 Å towards the defect's site, and two Te have formed a bond of 2.86 Å.", "With the Fermi level less than 0.66 eV below the conduction-band bottom its energy is below zero, so it would form until it had pushed the Fermi level back.", "The remaining notes are on the crystal's structure and ground state.", "The crystal's relaxation moved far from the starting structure.", "The crystal's relaxation began in space group Pnma with 8 atoms in the primitive cell, and ended within 0.03 Å of the higher symmetry of space group Fm-3m."]}, "run_times": {"this_property": ["Our DFT code, r²SCAN single point, 2 runs (2 atoms): 3 s (8×8×8 k-mesh) and 6 s (5×5×5 k-mesh) on 4 vCPUs (Intel Xeon).", "Our DFT code, r²SCAN single point with band energies, 3 runs (2 atoms): from 3 s (5×5×5 k-mesh, bands at 47 k-points) to 6 s (5×5×5 k-mesh, bands at 13 k-points) on 4 vCPUs, summing to 13 s.", "Our DFT code, HSE06 single point with band energies (2 atoms, 6×6×6 k-mesh, bands at 1 k-point): 8 s on 16 vCPUs (AMD EPYC).", "Our DFT code, r²SCAN DFPT Γ-point phonons, permittivity and Born charges with their ground state (2 atoms, 7×7×7 k-mesh, 11×11×11 k-mesh for the density and further k-points of its own for the field's response): 46 s on 4 vCPUs (AMD EPYC).", "Our DFT code, r²SCAN DFPT Γ-point phonons with their ground state (2 atoms, 11×11×11 k-mesh): 12 s on 4 vCPUs (AMD EPYC).", "pydefect, finite-size charge corrections, 9 runs: 2 to 4 s each on 4 vCPUs, summing to 23 s.", "Its runs, timed or not, include those on the perfect crystal, and any on an element, but not those behind its hull of competing phases."]}}